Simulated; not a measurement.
{"formula": "FeNiP", "space_group": "I-4m2", "property": "magnetic moments under pressure", "method": {"name": "r²SCAN, from cells of slightly less and more volume with the shape and atoms relaxed, at 0 K", "program": "dft", "known_error": "In our tests of r²SCAN on three strongly magnetic metals, the net moment's fall with pressure was within 12% of the measured one in two of them, but three times too small in YFe₂, and in 29 crystals whose d ln m/d ln V was 1 or more, another meta-GGA found no magnetic order in half, and typically differed by a factor of two in the rest."}, "notes": ["The remaining notes are on the crystal's structure and ground state.", "r²SCAN puts the magnetic metals Cr, Fe and Co too low in energy beside many of their compounds, so one that has been made can seem unstable, most of all where that element is among its competing phases.", "r²SCAN can give a metal moments that are too large, or that the real one lacks, and can choose the wrong order."], "caution": "The crystal's structure or ground state is in some doubt; see the notes after the results.", "values": {"log_moment_slope_with_log_volume": 2.24, "hydrostatic_bulk_modulus_GPa": 142}, "structure": {"cell": {"a": 3.658, "c": 5.421}, "sites": [["Fe", "2a", 0, 0, 0], ["Ni", "2b", 0, 0, 0.5], ["P", "2c", 0, 0.5, 0.25]], "relaxed_in": "r²SCAN", "starting_structure": "a calculated one from the Open Quantum Materials Database"}, "ground_state": {"method": "r²SCAN", "program": "dft", "energy_above_hull_meV_per_atom": 50, "magnetic_order": "antiferromagnetic"}, "notes_on_the_results": {"notes": ["With 2% less and more volume (steps of 0.02 in ln V), and the shape and atoms relaxed, in the same magnetic order, the pressure changes by +2.97 and −2.72 GPa, which is a bulk modulus of 142 GPa. Each 1% of volume changes a by 0.32% and c by 0.37%.", "The integral of the spin density's size, which is 0.87 μB per atom, changes by −4.56% when squeezed and by +4.41% when stretched, so d ln m/d ln V is 2.24.", "The remaining notes are on the crystal's structure and ground state.", "The crystal's relaxation began in space group F-43m with 3 atoms in the primitive cell, and didn't keep that symmetry.", "The crystal lies 50 meV per atom above another structure of this formula, one built by analogy with a form of FeCoP, in space group Pnma.", "Another structure of this formula, one from the Materials Project in space group P-62m, lies 39 meV per atom below the crystal."]}, "run_times": {"this_property": ["r²SCAN relaxation in a fixed cell, 5 runs (6 atoms, 1,210 k-points, spin-polarised, 1 step): 13 to 19 s each on 16 vCPUs (Intel Xeon), summing to 77 s."]}}